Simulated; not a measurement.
{"formula": "Cs2S3", "space_group": "Cmc2_1", "property": "Pockels effect", "method": {"name": "r²SCAN perturbation theory for χ⁽²⁾, the Raman tensors and the Born charges, and r²SCAN+rVV10 finite displacements for the vibrations at Γ, in a clamped cell at 0 K and at low optical frequency", "program": "The DFT code, with our own scripts for combining those by Veithen, Gonze and Ghosez's formula", "known_error": "In our tests on ten bulk crystals with gaps over 1.5 eV in r²SCAN, a main entry was typically 16% from the measured one and 0.6 to 1.3 times it, but three or four times off against films of AlN and GaN, and other entries were rougher."}, "notes": ["r is in Voigt's notation, with x, y and z along a, b and c. Symmetry gives the entries that aren't listed, and all change sign in the inverted crystal.", "Each largest value is over all polarisations of the light and directions of the field. The field's sense, which isn't given, is the one that makes r positive, and its parts' signs follow that.", "A field E changes the refractive index n by −n³rE/2.", "The remaining notes are on the crystal's structure and ground state.", "The gap in r²SCAN+rVV10 is typically 20 to 30% too narrow, by our tests."], "structure": {"cell": {"a": 7.619, "b": 11.006, "c": 7.957}, "sites": [["Cs", "4a", 0, 0.0704, 0], ["Cs", "4a", 0, 0.3983, 0.7738], ["S", "4a", 0, 0.2938, 0.3053], ["S", "8b", 0.2204, 0.3346, 0.1599]], "relaxed_in": "r²SCAN+rVV10", "starting_structure": "a measured one from the Crystallography Open Database"}, "values": {"largest_r_pm_per_V": 9.13, "largest_n3r_pm_per_V": 64.0, "largest_n3r_over_the_permittivity_along_the_field_pm_per_V": 9.86, "of_the_largest_r": {"light_polarised": "at θ = 23° from z and φ = 0° from x", "field": "at θ = 26° from z and φ = 0° from x", "electrons_part_pm_per_V": 9.26, "ions_part_pm_per_V": -0.13, "clamped_permittivity_along_the_field": 6.52, "vibrations_that_give_most": [{"frequency_cm-1": 98, "part_pm_per_V": -0.85, "kinetic_energy": "72% on S and 28% on Cs"}, {"frequency_cm-1": 448, "part_pm_per_V": 0.37, "kinetic_energy": "100% on S"}, {"frequency_cm-1": 465, "part_pm_per_V": 0.31, "kinetic_energy": "100% on S"}]}, "of_the_largest_n3r": {"light_polarised": "at θ = 38° from z and φ = 0° from x", "field": "at θ = 37° from z and φ = 0° from x", "refractive_index": 1.933, "r_pm_per_V": 8.85, "electrons_part_pm_per_V": 8.87, "ions_part_pm_per_V": -0.02, "vibrations_that_give_most": [{"frequency_cm-1": 448, "part_pm_per_V": 0.68, "kinetic_energy": "100% on S"}, {"frequency_cm-1": 98, "part_pm_per_V": -0.59, "kinetic_energy": "72% on S and 28% on Cs"}]}, "of_the_largest_n3r_over_the_permittivity": {"light_polarised": "at θ = 24° from z and φ = 0° from x", "field": "at θ = 14° from z and φ = 0° from x", "refractive_index": 1.897, "r_pm_per_V": 8.91, "electrons_part_pm_per_V": 9.1, "ions_part_pm_per_V": -0.19, "clamped_permittivity_along_the_field": 6.17, "vibrations_that_give_most": [{"frequency_cm-1": 98, "part_pm_per_V": -0.9, "kinetic_energy": "72% on S and 28% on Cs"}, {"frequency_cm-1": 465, "part_pm_per_V": 0.34, "kinetic_energy": "100% on S"}]}, "r_pm_per_V": {"r33": -9.0, "r51": -5.46, "r13": -4.01, "r42": -2.12, "r23": -1.39}, "electrons_parts_pm_per_V": {"r33": -9.26, "r51": -5.14, "r13": -4.26, "r42": -1.3, "r23": -1.34}, "ions_parts_pm_per_V": {"r33": 0.26, "r51": -0.32, "r13": 0.25, "r42": -0.81, "r23": -0.05}, "refractive_indices_for_light_polarised": {"along a": 2.053, "along b": 1.84, "along c": 1.869}}, "ground_state": {"method": "r²SCAN+rVV10", "program": "dft", "energy_above_hull_meV_per_atom": 0, "magnetic_order": "none"}, "notes_on_the_results": {"notes": ["The electrons' response keeps r²SCAN's own gap, which is about 1.7 eV on its k-mesh, though a mesh can miss the band edges. The cell is clamped, as above its acoustic resonances, so the part that a piezoelectric strain adds is left out."]}, "run_times": {"this_property": ["r²SCAN DFPT Raman tensors and χ⁽²⁾ with their ground state (10 atoms, 48 k-points, 100-point k-mesh for the density and further k-points of its own for the field's response): 8 s on one H100 GPU.", "r²SCAN+rVV10 finite-difference Γ-point phonons with their ground state (10 atoms, 48 k-points): 1.7 min on 4 vCPUs (AMD EPYC 9R45).", "r²SCAN DFPT permittivity and Born charges with their ground state (10 atoms, 48 k-points, further k-points of its own for the field's response): 23 s on 16 vCPUs (AMD EPYC).", "Together these used 13 vCPU-minutes and 8 s of an H100."]}}